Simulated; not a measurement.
{"formula": "Ba3In2P4", "space_group": "C2/c", "property": "point defect", "of": {"defect": "P vacancy", "site": ["P", "8f", 0.1581, 0.0854, 0.568]}, "method": {"name": "DD-RSH-CAM supercell at one k-point, with the atoms held where r²SCAN+rVV10 left them after a search in PBEsol, and corrected for its size", "program": "VASP 6.6.1, with our DFT code for the band gap and the permittivities, and pydefect 0.10.1 for the correction", "known_error": "Seven anion vacancies' levels were 0.2 eV from measured ones on average."}, "notes": ["Charges from +3 to −1 were calculated, in a supercell of 54 atoms whose images lie 10.9 Å apart. There, at one mean-value k-point, away from Γ, VASP relaxed twelve defect structures with PBEsol, and then, with r²SCAN+rVV10, the best at each charge that the defect held. A relaxation stops, often at its first step in the second functional, once it is predicted to gain under 4 meV more in the first or 8 meV in the second, and that gain is counted. One that runs out of steps may have up to 50 meV left. The size correction (after Kumagai and Oba) uses a static permittivity of 16 to 21 by axis. Of two sites it is on the one that is lowest at a charge of +3, by 0.25 eV in PBEsol. Its other charges were started only there, and on another site its levels may differ.", "The remaining notes are on the crystal's structure and ground state.", "The gap in r²SCAN+rVV10 is typically 20 to 30% too narrow, by our tests."], "caution": "Some of these results are doubtful; see the notes after them.", "values": {"host_band_gap_eV": 1.92, "stable_charges": [3, 1, 0, -1], "further_charges_may_be_stable": true, "transition_levels": [{"charges": "+3/+1", "above_valence_band_eV": 0.17, "below_conduction_band_eV": 1.75}, {"charges": "+1/0", "above_valence_band_eV": 1.14, "below_conduction_band_eV": 0.79}, {"charges": "0/-1", "above_valence_band_eV": 1.19, "below_conduction_band_eV": 0.74}]}, "structure": {"cell": {"a": 14.012, "b": 10.871, "c": 7.07, "beta": 90.14}, "sites": [["Ba", "4e", 0, 0.0989, 0.25], ["Ba", "8f", 0.1225, 0.3705, 0.5438], ["In", "8f", 0.2037, 0.1224, 0.9158], ["P", "8f", 0.1162, 0.3253, 0.027], ["P", "8f", 0.1581, 0.0854, 0.568]], "relaxed_in": "r²SCAN+rVV10", "starting_structure": "a calculated one from the Materials Project"}, "ground_state": {"method": "r²SCAN+rVV10", "program": "our DFT code", "energy_above_hull_meV_per_atom": 0, "magnetic_order": "none"}, "notes_on_the_results": {"notes": ["VASP then ran DD-RSH-CAM on five of the defect's structures and on the perfect cell, with the atoms held. Those are the states that were stable in r²SCAN or might become so, and the hybrid hasn't tested any other charge. The valence-band top is the perfect cell's highest level, moved by r²SCAN's step from its k-point to the true top, and the gap of 1.9 eV is DD-RSH-CAM's by our DFT code. DD-RSH-CAM's share of exact exchange falls from 100% at short range to 12% at long range, which is the inverse of the crystal's electronic permittivity, and is half way between at 0.4 Å.", "As the Fermi level rises through the gap, the defect's charge goes from +3 to +1, then 0, then −1. (+3/+1) lies 0.17 eV above the valence-band top and 1.75 eV below the conduction-band bottom. It takes more than one electron at once, but there the charge +2 lies 0.01 eV higher, so near that a negative U isn't shown. (+1/0) lies 1.14 eV above the valence-band top and 0.79 eV below the conduction-band bottom. (0/−1) lies 1.19 eV above the valence-band top and 0.74 eV below the conduction-band bottom.", "Counting from the valence-band top, the study from r²SCAN+rVV10's energies, in HSE06's gap of 1.8 eV, has (+3/+2) at 0.02 eV; (+2/+1) at 0.05 eV; (+1/0) at 0.94 eV; (0/−1) at 1.05 eV. That puts (+3/+2) 1.80 eV, (+2/+1) 1.77 eV, (+1/0) 0.88 eV and (0/−1) 0.77 eV below HSE06's conduction-band bottom.", "At a charge of +3, its 2 nearest In (at first 2.58 Å away) move about 0.45 Å outwards. At a charge of +1, its 2 nearest In (at first 2.58 Å away) move about 0.3 Å inwards. At a charge of 0, with one unpaired electron and 44% of the atoms' spin on two In, its 2 nearest In (at first 2.58 Å away) move about 0.3 Å inwards. At a charge of −1, its 2 nearest In (at first 2.58 Å away) move about 0.3 Å inwards.", "That near the valence-band top, and at so high a charge, (+3/+1) may not lie in the gap at all, given the error of the correction for the cell's size.", "The charge 0 is stable by only 0.03 eV, which is within this method's error, so it may not be stable at all.", "The remaining notes are on the crystal's structure and ground state.", "Learned potentials relaxed some other structures of this formula and put them higher, and DFT didn't calculate them, so one may still be lower."]}, "run_times": {"this_property": ["Our DFT code, r²SCAN DFPT permittivity and Born charges with their ground state (18 atoms, 48 k-points, further k-points of its own for the field's response): 3.0 min on 16 vCPUs (AMD EPYC).", "Our DFT code, RPA@r²SCAN dielectric matrix at one q-point with its ground state (18 atoms, 2 k-points, 2,246 empty bands, 100 eV screening cutoff): 99 s on 16 vCPUs (AMD EPYC).", "Our DFT code, DD-RSH-CAM single point (18 atoms, 36 k-points): 2.7 min on 32 vCPUs (Intel Xeon).", "Our DFT code, DD-RSH-CAM's screened stand-in single point with band energies (18 atoms, 36 k-points, bands at 3 k-points): 4.1 min on 32 vCPUs (Intel Xeon).", "Our DFT code, r²SCAN single point (18 atoms, 24 k-points): 9 s on 4 vCPUs (AMD EPYC).", "Our DFT code, r²SCAN single point (18 atoms, 90 k-points): 9 s on 16 vCPUs (AMD EPYC).", "Our DFT code, r²SCAN single point with band energies, 3 runs (18 atoms, 24 k-points): from 9 s (bands at 15 k-points) to 17 s (bands at 58 k-points) on 16 vCPUs (AMD EPYC), summing to 36 s.", "Our DFT code, HSE06 single point with band energies (18 atoms, 30 k-points, bands at 3 k-points): 4.6 min on 32 vCPUs (AMD EPYC).", "Our DFT code, r²SCAN single point with band energies (18 atoms, 36 k-points, bands at 4 k-points): 23 s on 4 vCPUs (AMD EPYC).", "Our DFT code, r²SCAN DFPT Γ-point phonons, permittivity and Born charges with their ground state (18 atoms, 30 k-points, further k-points of its own for the field's response): 2.4 min on 16 vCPUs (AMD EPYC).", "pydefect, finite-size charge corrections, 17 runs: 2 to 4 s each on 4 vCPUs, summing to 47 s.", "Its runs, timed or not, include those on the perfect crystal, and the semilocal search for the defect's structures."]}}